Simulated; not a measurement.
{"formula": "Cu2NiF5", "space_group": "Cmcm", "property": "a calculation that gave no result", "of": {"calculation": "magnetocrystalline anisotropy", "settings": {"functional": "r2SCAN", "self-consistent": false}}, "method": {"name": "magnetocrystalline anisotropy, for the crystal as relaxed in r²SCAN+U (U = 3 eV on Cu and 2.4 eV on Ni)", "program": "dft"}, "notes": ["The remaining notes are on the crystal's structure and ground state.", "r²SCAN+U can choose the wrong magnetic order, or give one to a crystal that really has none."], "caution": "The crystal's structure or ground state is in some doubt; see the notes after the results.", "structure": {"cell": {"a": 3.996, "b": 10.244, "c": 10.014}, "sites": [["Cu", "8f", 0, 0.1356, 0.0771], ["Ni", "4c", 0, 0.7955, 0.25], ["F", "4c", 0, 0.2526, 0.25], ["F", "8f", 0, 0.0721, 0.6114], ["F", "8f", 0, 0.3369, 0.5967]], "relaxed_in": "r²SCAN+U (U = 3 eV on Cu and 2.4 eV on Ni)", "starting_structure": "a calculated one from the Alexandria database"}, "ground_state": {"method": "r²SCAN+U", "program": "dft", "energy_above_hull_meV_per_atom": 130, "magnetic_order": "ferromagnetic", "kind_of_order_is_decided_in_this_method": false}, "notes_on_the_results": {"notes": ["The anisotropy is not settled, since the spins' response to spin–orbit coupling comes out unstable. An unstable response may be the method's fault, or the calculated collinear order may be no minimum.", "The remaining notes are on the crystal's structure and ground state.", "The lowest calculated mixture of competing phases rests on the fitted energy of Cu, with which that metal's compounds are usually off by 0.1 eV for each of its atoms, and seldom by over 0.3. Alloys and other metal-rich compounds of Cu are left out in r²SCAN+U, and one of them might lower the mixture.", "The magnetic order is undecided, since the lowest states are too close to rank with confidence.", "The crystal comes out as a metal with its U, which suits insulators: a U favours moments, and an order of charges or orbitals that would open a gap can be missed."]}, "run_times": {"this_calculation": ["r²SCAN single point with force-theorem magnetic anisotropy, stopped by an error, 3 runs (16 atoms, 192 k-points, spin-polarised): 49 s to 1.9 min each on 16 vCPUs (AMD EPYC), summing to 3.6 min."]}}